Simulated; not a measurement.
{"formula": "Na4MoO2N2", "space_group": "P-1", "property": "surface energy and band edges", "of": {"face": "(0 1 1)", "termination": "Na, with Na at 0.30 Å and N at 0.44 Å beneath it as cut"}, "method": {"name": "r²SCAN on a slab, with HSE06 for the band edges that are marked so", "program": "dft", "known_error": "In our tests on ten faces, ionisation energies were on average 0.4 eV off in HSE06 and 0.8 in r²SCAN, and up to 1.1 and 1.7 too low (MgO), and seven faces' affinities 0.3 and 0.4 eV off on average, and up to 0.9 and 1.2; the surface energy is untested."}, "notes": ["The band edges are the crystal's own, and leave out the face's states in the gap.", "The cut breaks 10.3 Na–N (2.40 to 2.63 Å) and 6.9 Na–O (2.30 to 2.44 Å) bonds per nm², for the two new faces together.", "The slab is bare and stoichiometric. A learned potential (PET-OMat) chose its cut and starting positions, from which r²SCAN relaxed it, with its middle held. A reconstruction may have been missed.", "The remaining notes are on the crystal's structure and ground state.", "The gap in r²SCAN is typically 20 to 30% too narrow, by our tests."], "caution": "Some of these results are doubtful; see the notes after them.", "values": {"surface_energy_J_per_m2": 0.51, "ionisation_energy_eV": 3.45, "electron_affinity_eV": 0.74, "ionisation_energy_hse06_eV": 3.99, "electron_affinity_hse06_eV": 0.5, "gap_at_face_eV": 2.51, "empty_surface_states_below_conduction_bottom_eV": 0.2, "tensile_surface_stress_averaged_over_directions_N_per_m": 0.3, "outer_atoms_move_out_from_slab_middle_A": {"Na": -0.01}}, "structure": {"cell": {"a": 5.844, "b": 5.868, "c": 8.808, "alpha": 82.9, "beta": 71.77, "gamma": 68.94}, "sites": [["Na", "2i", 0.0205, 0.2612, 0.4422], ["Na", "2i", 0.1102, 0.7226, 0.1832], ["Na", "2i", 0.2591, 0.2384, 0.0165], ["Na", "2i", 0.445, 0.2418, 0.5988], ["Mo", "2i", 0.3413, 0.7199, 0.7626], ["O", "2i", 0.1407, 0.5162, 0.8141], ["O", "2i", 0.3477, 0.8434, 0.9468], ["N", "2i", 0.2054, 0.9622, 0.6376], ["N", "2i", 0.3446, 0.4559, 0.3535]], "relaxed_in": "r²SCAN", "starting_structure": "a calculated one from the Materials Project", "slab": {"atoms": 90, "thickness_A": 23.0, "surface_cell": {"a": 5.84, "b": 9.96, "gamma": 93.7}}}, "ground_state": {"method": "r²SCAN", "program": "dft", "energy_above_hull_meV_per_atom": 0, "magnetic_order": "none"}, "notes_on_the_results": {"notes": ["The lowest of the face's empty states lies only 0.94 eV under the vacuum level, and so may reach well outside the face."]}, "run_times": {"this_property": ["The learned potential PET-OMat, first guess at the structure, which DFT may not use (18 atoms): 14 s on 4 vCPUs (Intel Xeon).", "The learned potential PET-OMat, screening and relaxations of candidate slabs, 3 runs (at most 128 atoms): from 3.4 min (1 face) to 9.7 min (18 faces) on 16 vCPUs, summing to 17 min.", "r²SCAN relaxation in a fixed cell, 6 runs (cell with vacuum): from 22 s (54 atoms, 6 k-points, 6 steps) to 3.3 min (180 atoms, 4 k-points, 7 steps) on 16 vCPUs (AMD EPYC), summing to 9.3 min.", "r²SCAN single point, 10 runs: from 6 s (18 atoms, 72 k-points) to 1.9 min (198 atoms, 6 k-points, cell with vacuum) on 16 vCPUs, summing to 7.3 min.", "r²SCAN single point (18 atoms, 60 k-points): 19 s on 4 vCPUs (AMD EPYC).", "r²SCAN single point with band energies, 3 runs (cell with vacuum): from 72 s (90 atoms, 12 k-points, bands at 22 k-points) to 4.4 min (198 atoms, 6 k-points, bands at 14 k-points) on 16 vCPUs (AMD EPYC), summing to 9.1 min.", "r²SCAN single point with band energies, 2 runs (18 atoms, bands at 1 k-point): 6 s (32 k-points) and 7 s (40 k-points) on 4 vCPUs (AMD EPYC).", "HSE06 single point with band energies (18 atoms, 40 k-points, bands at 1 k-point): 17 s on 16 vCPUs (AMD EPYC).", "HSE06 single point, 2 runs (cell with vacuum): 79 s (54 atoms, 6 k-points) and 4.6 min (126 atoms, 2 k-points) on 16 vCPUs (AMD EPYC).", "Together these used 13 vCPU-hours.", "These runs were for 3 cuts of its faces together."]}}